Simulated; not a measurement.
{"material": "amorphous Zn₇₅Sn₂₅ oxide", "family": "amorphous oxide semiconductors", "design": {"base": "Zn", "second": "Sn", "second_percent": 25, "third": null, "third_percent": 0, "fourth": null, "fourth_percent": 0}, "nominal_atomic_percent": {"O": 55.56, "Sn": 11.11, "Zn": 33.33}, "method": "One cell of this glass, which learned potentials quenched from the melt and DFT then relaxed. One cell's values scatter about the glass's. Springs kept the hot anions from pairing. So fast a quench leaves more disorder than a real glass has, and the composition may really crystallise or unmix. VASP then calculated the cells in r²SCAN+rVV10 at one k-point, without spin. A cell counts as relaxed if no force is over 0.15 eV/Å. A learned potential proposes how the ions follow a strain or a field, and directions in which it slides are pinned. That can leave one cell's modulus a fifth too high. The moduli are Voigt's averages, an upper bound. Neighbours are counted within 1.32 times the cation's usual distance to its three nearest anions, and their means are over the cations. The mean bond length averages each kind of bond's median. The formation energy is from the elements' crystals and molecules, whose runs had their own cutoff and k-meshes, with no correction. The electrons' responses are plain r²SCAN's. The spectrum is of independent electrons on a finer mesh, with the empty bands raised by HSE06's shift. Tauc's line is fitted where α is 30,000 to 200,000 per cm, and no gap is given where it ends well below the cells' lowest transitions. The index is at 633 nm, from ε∞ in a finite field, with that spectrum's dispersion.", "check_against_measurements": {"summary": "Against measurements on dense films and bulk glasses of oxides and oxynitrides, this method's mean error, and its root-mean-square error in a change, were: density 1% low and 5% (45 cases); Young's modulus 18% low and 21% (29 cases); index 1% high and 3% (34 cases); dielectric constant κ 3% low and 37% (76 cases); Tauc gap 13% low and 23% (31 cases, and 1 with no value). Over amorphous materials of all sorts, they were 1% high and 2% for 50 bond lengths, and 1% high and 13% for 53 coordination numbers. No formation energy or thermal conductivity was compared.", "properties": {"density": {"bar": "met", "least_change_taken_as_resolved": "12%"}, "Young's modulus": {"bar": "missed, with an error in a change of 21% (23% among films), against a bar of 11% and 64% for predicting no change", "least_change_taken_as_resolved": "26%"}, "refractive index": {"bar": "missed, with an error in a change of 4.1% among films, against a bar of 3.5% and 19% for predicting no change", "least_change_taken_as_resolved": "7%"}, "dielectric constant κ": {"bar": "missed, with an error in a change of 37% (45% among films), against a bar of 15% and 90% for predicting no change", "least_change_taken_as_resolved": "57%"}, "mean bond length": {"bar": "missed, with an error in a change of 2.7% among films, against a bar of 2% and 22% for predicting no change", "least_change_taken_as_resolved": "4%"}, "mean coordination number": {"bar": "missed, with an error in a change of 13% (15% among films), against a bar of 10% and 69% for predicting no change", "least_change_taken_as_resolved": "17%"}}}, "atoms_in_the_cell": {"O": 55, "Sn": 11, "Zn": 33}, "density_g_per_cm3": 5.983, "youngs_modulus_gpa": 100.636, "mean_coordination": 4.727, "mean_bond_length_angstrom": 2.019, "formation_energy_ev_per_atom": -1.62, "bulk_modulus_gpa": 100.297, "shear_modulus_gpa": 37.755, "failures": [], "structure_from_the_learned_potential": {"cubic_cell_side_angstrom": 10.669, "positions_angstrom": {"O": [[3.895, 5.969, 10.457], [6.198, 0.786, 4.265], [6.244, 3.335, 6.805], [9.972, 3.565, 0.749], [8.613, 9.022, 0.171], [8.67, 8.139, 5.059], [0.257, 7.98, 2.451], [0.159, 1.358, 8.813], [0.994, 1.129, 4.734], [0.217, 5.988, 0.209], [2.044, 6.76, 8.664], [5.981, 6.159, 5.059], [6.319, 7.258, 0.598], [6.33, 10.496, 1.354], [4.237, 1.976, 1.771], [1.073, 9.08, 10.147], [8.618, 5.775, 6.289], [3.389, 6.982, 3.912], [0.848, 4.257, 4.403], [1.563, 2.271, 1.581], [2.427, 2.901, 6.962], [6.8, 3.252, 3.521], [3.882, 5.034, 7.627], [3.675, 8.389, 1.623], [1.235, 8.642, 5.022], [7.776, 4.935, 0.666], [8.076, 0.468, 6.077], [6.064, 9.232, 5.984], [5.121, 0.783, 7.446], [8.981, 5.403, 3.182], [3.78, 7.664, 6.713], [9.217, 2.901, 6.003], [3.125, 0.848, 9.895], [0.002, 4.331, 8.345], [7.515, 2.094, 1.226], [7.615, 8.679, 8.052], [2.172, 9.976, 7.385], [10.608, 8.388, 7.682], [4.343, 8.656, 9.332], [1.602, 10.25, 2.226], [6.296, 8.483, 3.497], [9.009, 6.614, 9.16], [5.506, 3.453, 10.033], [9.728, 2.521, 3.204], [1.35, 5.929, 6.27], [4.989, 4.968, 2.059], [6.229, 6.161, 8.842], [3.695, 3.802, 4.533], [2.256, 3.612, 9.666], [9.215, 10.422, 3.668], [9.952, 0.534, 0.856], [3.727, 9.729, 4.582], [7.486, 0.856, 9.172], [2.166, 5.041, 2.121], [8.186, 3.697, 8.731]], "Sn": [[1.72, 7.878, 6.821], [5.812, 5.253, 0.2], [7.507, 9.77, 4.616], [4.887, 7.917, 4.963], [7.476, 7.759, 9.746], [1.9, 4.741, 7.893], [8.409, 3.662, 2.211], [4.243, 6.792, 8.553], [8.044, 0.284, 0.307], [6.033, 1.535, 2.445], [9.39, 4.797, 9.924]], "Zn": [[7.846, 6.426, 4.518], [3.655, 6.464, 1.977], [10.215, 6.33, 2.035], [4.378, 3.543, 6.468], [2.321, 5.525, 4.549], [0.215, 0.925, 2.707], [2.884, 8.766, 10.615], [2.379, 8.739, 3.201], [0.488, 10.117, 8.544], [2.05, 1.776, 8.494], [8.91, 7.626, 7.0], [4.861, 0.176, 5.662], [3.885, 2.612, 10.276], [3.929, 10.291, 8.397], [2.727, 0.717, 1.234], [9.689, 1.314, 4.97], [10.226, 8.741, 4.07], [5.488, 4.698, 3.953], [0.631, 3.688, 2.548], [9.993, 4.66, 5.524], [2.063, 10.414, 5.423], [9.635, 2.613, 7.846], [0.218, 7.424, 9.496], [0.02, 9.356, 1.104], [3.414, 3.575, 2.479], [2.026, 5.139, 0.18], [5.618, 8.713, 1.708], [6.558, 2.502, 8.708], [1.872, 2.764, 5.096], [6.955, 10.428, 7.601], [7.259, 4.964, 7.397], [7.302, 2.304, 5.535], [0.317, 2.022, 0.048]]}}, "structure_relaxed_by_dft": {"cubic_cell_side_angstrom": 10.643, "positions_angstrom": {"O": [[3.881, 5.949, 10.433], [6.179, 0.784, 4.248], [6.233, 3.33, 6.769], [9.959, 3.556, 0.753], [8.596, 9.002, 0.184], [8.648, 8.129, 5.045], [0.288, 7.949, 2.452], [0.156, 1.356, 8.771], [0.984, 1.122, 4.728], [0.218, 5.97, 0.203], [2.046, 6.75, 8.648], [5.962, 6.148, 5.072], [6.3, 7.228, 0.613], [6.325, 10.471, 1.346], [4.226, 1.961, 1.753], [1.065, 9.059, 10.123], [8.597, 5.769, 6.274], [3.392, 6.964, 3.904], [0.844, 4.249, 4.385], [1.599, 2.29, 1.577], [2.426, 2.883, 6.94], [6.788, 3.252, 3.522], [3.873, 5.012, 7.61], [3.654, 8.385, 1.615], [1.241, 8.615, 5.016], [7.755, 4.919, 0.667], [8.076, 0.468, 6.046], [6.049, 9.228, 5.978], [5.1, 0.83, 7.435], [8.964, 5.392, 3.187], [3.775, 7.652, 6.703], [9.189, 2.907, 5.982], [3.121, 0.822, 9.88], [10.636, 4.328, 8.318], [7.504, 2.097, 1.221], [7.588, 8.661, 8.04], [2.179, 9.966, 7.382], [10.576, 8.377, 7.662], [4.371, 8.63, 9.315], [1.579, 10.23, 2.233], [6.281, 8.45, 3.491], [8.977, 6.604, 9.146], [5.484, 3.431, 10.011], [9.692, 2.506, 3.206], [1.347, 5.912, 6.257], [4.969, 4.937, 2.058], [6.216, 6.132, 8.82], [3.68, 3.765, 4.515], [2.234, 3.58, 9.646], [9.188, 10.387, 3.618], [9.945, 0.55, 0.826], [3.724, 9.715, 4.567], [7.47, 0.855, 9.142], [2.143, 5.064, 2.122], [8.155, 3.684, 8.715]], "Sn": [[1.716, 7.861, 6.816], [5.795, 5.228, 0.203], [7.488, 9.75, 4.589], [4.874, 7.906, 4.958], [7.45, 7.744, 9.735], [1.892, 4.718, 7.877], [8.392, 3.658, 2.21], [4.239, 6.77, 8.532], [8.036, 0.298, 0.3], [6.018, 1.537, 2.432], [9.362, 4.782, 9.899]], "Zn": [[7.82, 6.419, 4.504], [3.649, 6.458, 1.962], [10.233, 6.288, 2.041], [4.364, 3.497, 6.472], [2.307, 5.519, 4.533], [0.19, 0.921, 2.699], [2.878, 8.752, 10.571], [2.348, 8.698, 3.184], [0.46, 10.095, 8.53], [2.063, 1.717, 8.439], [8.883, 7.608, 6.985], [4.841, 0.202, 5.655], [3.855, 2.601, 10.285], [3.949, 10.265, 8.388], [2.727, 0.693, 1.248], [9.668, 1.297, 4.977], [10.21, 8.717, 4.065], [5.459, 4.69, 3.963], [0.622, 3.676, 2.539], [9.965, 4.658, 5.5], [2.067, 10.395, 5.414], [9.592, 2.601, 7.822], [0.206, 7.41, 9.482], [0.007, 9.328, 1.106], [3.376, 3.56, 2.468], [2.014, 5.123, 0.181], [5.598, 8.696, 1.703], [6.518, 2.492, 8.663], [1.87, 2.754, 5.069], [6.947, 10.41, 7.572], [7.232, 4.954, 7.369], [7.293, 2.326, 5.482], [0.361, 2.034, 0.028]]}}, "run_times": ["melt and quench on the learned potential PET-MAD-S 1.6 (with VASP's single points, to correct its pressure), 6 runs (99 atoms): 2,104 to 7,574 s each on 16 vCPUs (AMD EPYC, Intel Xeon).", "r²SCAN+rVV10 relaxation in VASP, 6 runs (99 atoms): 977 to 1,461 s each on 16 vCPUs (AMD EPYC, Intel Xeon).", "r²SCAN response to a field in VASP, 4 runs (99 atoms): 1,660 to 6,026 s each on 16 vCPUs (AMD EPYC, Intel Xeon).", "r²SCAN+rVV10 force constants in VASP, 4 runs (99 atoms): 1,465 to 3,195 s each on 16 vCPUs (AMD EPYC).", "r²SCAN+rVV10 elastic constants in VASP, 6 runs (99 atoms): 2,410 to 4,636 s each on 16 vCPUs (AMD EPYC, Intel Xeon).", "HSE06 levels in VASP, 4 runs (99 atoms): 232 to 315 s each on 16 vCPUs (AMD EPYC, Intel Xeon).", "r²SCAN optical spectrum in VASP, 4 runs (99 atoms): 1,533 to 2,670 s each on 16 vCPUs (AMD EPYC).", "r²SCAN response to a field in VASP (again, by damped steps, as the Born charges had missed their sum rule) (99 atoms): 6,487 s on 16 vCPUs (AMD EPYC)."]}